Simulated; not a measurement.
{"molecule": "CuCp(OH2)", "what": "The cross section and rate for the ionisation of aqua(cyclopentadienyl)copper by electrons, with its polarisability, in the gas", "formula": "C5H7CuO", "ligands": {"Cp": "cyclopentadienyl", "OH2": "aqua"}, "about": "Each species is calculated as one molecule in vacuum, in its lowest form found. Molecules are chosen to fill series, and some have never been made.", "series": ["The ions of MCp(OH2), in the gas", "The ions of Cu(OH2)X, in the gas", "The ions of CuCpL (L neutral), in the gas"], "method": {"structure": "The lowest form found of the neutral, a singlet, from starts that the learned potential OrbMol-v2 proposed. It was relaxed in ωB97X-D3(BJ), in PySCF.", "cross_section": "The binary-encounter-Bethe (BEB) model of Kim and Rudd (Phys. Rev. A 50, 3954), a formula with no fitted constant, on the binding and kinetic energies of Hartree–Fock orbitals from PySCF 2.15.1. Those are in def2-TZVP. The level with the largest share (93%) of the orbital that ωB97X-D3(BJ)'s ion lacks is moved to ωB97M-V's vertical ionisation energy, as is any that lies above that, and the others keep Hartree–Fock's energies, which are often too deep. The rates depend strongly on those levels, so they're rougher than the peak. It's the total over all the ions that a collision gives, but leaves out excitation followed by autoionisation. Orbitals of like energies are listed together. Atoms beyond Ne have that basis uncontracted, and SBKJC core potentials, after Huo and Kim (Chem. Phys. Lett. 319, 576). Ionisation from those cores is left out.", "on_G₀W₀'s_levels": "The same sum, on ωB97X-D3(BJ)'s orbitals in that basis, with their binding energies from PySCF's G₀W₀ (density-fitted, by analytic continuation), and with no level moved. Each estimates a band of the photoelectron spectrum, without spin–orbit coupling, though beyond about 20 eV a real band often breaks up into satellites. Levels that DFT puts deeper than 40 eV only keep DFT's energies, and are marked so. A level's make-up is Löwdin's, in the free atoms' orbitals.", "dipole_and_polarisability": "ωB97M-V without its VV10 term, in PySCF, with all electrons in x2c-TZVPPall and diffuse functions. The polarisability is the electronic part alone, from the dipole in small static fields."}, "checks_against_measurements": ["On 1 measured peak cross section of a transition metal's compound, BEB on Hartree–Fock's levels is off by 0.30 Å² (2.0%), but that is too few to judge. BEB on G₀W₀'s levels is off by 9.7%.", "The rates, and the cross sections away from the peak, aren't checked.", "On 23 measured first photoelectron bands of transition metals' compounds (mostly closed shells), G₀W₀ is off by a mean of 0.25 eV (2.6%) and at most 0.7 eV, which passes the limit of 5% that was set beforehand. Their deeper levels aren't checked.", "On 16 measured polarisabilities (of hydrides, halides, three metallocenes and OsO4), ωB97M-V is off by a mean of 0.31 Å³ (3.6%), which passes the limit of 6% that was set beforehand, as do its trends. It had no case like this one, so this counts as unchecked."], "vertical_ionisation_energy_eV": {"ωB97M-V": 6.99, "PBE0-D3(BJ)": 6.87, "r²SCAN-D4": 6.75, "B2GP-PLYP-D3(BJ)": 6.99, "CCSD(T)": 7.11}, "Hartree–Fock_orbitals_[binding_eV,kinetic_eV,electrons]": [[7.2, 46.8, 4, "moved to the ionisation energy"], [11.8, 231.8, 2], [12.5, 232.5, 4], [12.6, 198.6, 4], [13.4, 54.7, 4], [13.6, 28.2, 2], [14.3, 71.5, 4], [16.4, 69.0, 2], [18.2, 34.2, 2], [18.5, 56.5, 2], [19.1, 36.1, 4], [21.4, 49.5, 2], [25.0, 41.5, 4], [30.7, 37.9, 2], [38.8, 71.6, 2], [91.2, 137.1, 6], [139.8, 72.0, 2], [304.7, 435.9, 10], [561.6, 794.4, 2]], "BEB_cross_section_Å²": {"8 eV": 0.476, "10 eV": 1.43, "12 eV": 2.25, "15 eV": 3.75, "20 eV": 6.62, "30 eV": 11.3, "50 eV": 15.5, "70 eV": 16.7, "100 eV": 16.7, "200 eV": 14.1, "500 eV": 8.88, "1000 eV": 5.58}, "its_peak": {"eV": 83, "Å²": 16.9}, "BEB_rate_coefficient_for_Maxwellian_electrons_m³_per_s": {"kT = 2 eV": {"value": 1.5e-15, "with_the_methods'_highest_and_lowest_ionisation_energies": [1.4e-15, 1.7e-15]}, "kT = 3 eV": {"value": 6.9e-15, "with_the_methods'_highest_and_lowest_ionisation_energies": [6.6e-15, 7.8e-15]}, "kT = 5 eV": {"value": 3e-14, "with_the_methods'_highest_and_lowest_ionisation_energies": [2.9e-14, 3.3e-14]}, "kT = 10 eV": {"value": 1.2e-13, "with_the_methods'_highest_and_lowest_ionisation_energies": [1.2e-13, 1.3e-13]}}, "on_G₀W₀'s_levels": {"G₀W₀_levels_[binding_eV,kinetic_eV,electrons,make-up]": [[7.0, 86.1, 4, "78% C 2p"], [8.6, 235.7, 2, "89% Cu 3d"], [9.0, 251.5, 4, "97% Cu 3d"], [9.6, 192.9, 4, "72% Cu 3d, 24% C 2p"], [12.2, 38.3, 4, "78% C 2p"], [12.4, 28.2, 2, "87% C 2p"], [12.9, 43.7, 4, "66% C 2p, 26% H 1s"], [14.8, 64.1, 2, "90% O 2p"], [16.9, 36.0, 6, "47% C 2p, 25% H 1s"], [16.9, 54.1, 2, "67% O 2p"], [20.7, 50.6, 2, "70% O 2p, 27% H 1s"], [21.5, 42.1, 4, "55% C 2s, 29% C 2p"], [25.9, 38.5, 2, "64% C 2s, 25% C 2p"], [34.3, 72.2, 2, "71% O 2s, 25% H 1s"], [78.0, 137.0, 6, "100% Cu 3p", "DFT's"], [121.8, 71.9, 2, "99% Cu 3s", "DFT's"], [278.8, 435.5, 10, "99% C 1s", "DFT's"], [525.3, 793.9, 2, "100% O 1s", "DFT's"]], "BEB_cross_section_Å²": {"8 eV": 0.298, "10 eV": 1.04, "12 eV": 1.93, "15 eV": 3.97, "20 eV": 7.57, "30 eV": 13.1, "50 eV": 17.9, "70 eV": 19.3, "100 eV": 19.3, "200 eV": 16.4, "500 eV": 10.4, "1000 eV": 6.55}, "its_peak": {"eV": 84, "Å²": 19.5}, "BEB_rate_coefficient_for_Maxwellian_electrons_m³_per_s": {"kT = 2 eV": 1.2e-15, "kT = 3 eV": 6.5e-15, "kT = 5 eV": 3.2e-14, "kT = 10 eV": 1.4e-13}, "agreement": "Its first level, at 6.95 eV, is 1% below ωB97M-V's vertical ionisation energy without its spin–orbit shift. Its peak is 15% above that on Hartree–Fock's levels, and its rate at kT = 3 eV is 6% below theirs."}, "in_ωB97M-V": {"dipole_moment_D": 5.69, "mean_polarisability_Å³": 12.7}, "atoms_in_ωB97X-D3(BJ)_Å": "Cu 0.000 0.000 0.000; C 2.216 -0.148 -0.127; C 1.673 -1.464 -0.039; C 0.983 -1.574 1.206; C 1.101 -0.326 1.888; C 1.861 0.556 1.063; H 2.830 0.239 -0.941; H 1.800 -2.260 -0.774; H 0.489 -2.469 1.588; H 0.710 -0.098 2.880; H 2.156 1.575 1.317; O -1.683 0.635 -0.933; H -1.489 1.375 -1.522; H -2.044 -0.061 -1.498", "run_times": ["ωB97X-D3(BJ) relaxations of a neutral species, with its vibrations, and its single points in four functionals and with spin–orbit coupling, and its ions at that structure, its Hartree–Fock orbitals and its dipole in small fields, in PySCF (14 atoms): 525 s on 8 vCPUs (AMD EPYC).", "ωB97X-D3(BJ) single points of a neutral and its cation, with the neutral's Hartree–Fock orbitals and G0W0 levels, in PySCF (14 atoms): 191 s on 4 vCPUs (Intel Xeon)."]}